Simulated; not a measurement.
{"formula": "C12H24Si3", "space_group": "Fdd2", "property": "Bader charges", "method": {"name": "r²SCAN+rVV10, with Bader's analysis of the density", "program": "our DFT code", "known_error": "In our tests on over 100 crystals, our DFT code's and VASP's mean charges of an element differed by 0.01 e in the median, and by about 0.3 e at most, in perchlorates, where our DFT code's match a calculation with all the electrons."}, "notes": ["A Bader charge is not an oxidation state: in a salt it's usually smaller, and in an alloy it also counts how the atoms share the space.", "Our own script averages the atoms' charges, and gives any maximum of the density on a bond between two like atoms of a non-metal or metalloid to those atoms.", "The remaining notes are on the crystal's structure and ground state.", "In a crystal of molecules, the gap in r²SCAN+rVV10 was typically 35 to 45% narrower than by G₀W₀ in our tests."], "structure": {"cell": {"a": 18.302, "b": 30.57, "c": 5.721}, "sites": [["Si", "8a", 0, 0, 0], ["Si", "16b", 0.0657, 0.1753, 0.7759], ["C", "16b", -0.006, 0.1563, 0.984], ["C", "16b", 0.0269, 0.2129, 0.5512], ["C", "16b", 0.0459, 0.0416, 0.1867], ["C", "16b", 0.0672, 0.4732, 0.3109], ["C", "16b", 0.1137, 0.4548, 0.1935], ["C", "16b", 0.1098, 0.127, 0.636], ["H", "16b", 0.0046, 0.0588, 0.2898], ["H", "16b", 0.0067, 0.243, 0.631], ["H", "16b", 0.019, 0.3027, -0.038], ["H", "16b", 0.0186, 0.141, 0.1375], ["H", "16b", 0.0411, 0.3171, 0.544], ["H", "16b", 0.0404, 0.3682, 0.3988], ["H", "16b", 0.0676, 0.2212, 0.4188], ["H", "16b", 0.0686, 0.1058, 0.5572], ["H", "16b", 0.0764, 0.0655, 0.084], ["H", "16b", 0.0831, 0.0256, 0.3094], ["H", "16b", 0.1023, 0.3869, 0.7486], ["H", "16b", 0.1098, 0.3575, 0.0132]], "relaxed_in": "r²SCAN+rVV10", "starting_structure": "a measured one from the Crystallography Open Database"}, "values": {"mean_charges_e": {"Si": 2.97, "C": -0.8, "H": 0.03}, "mean_basin_volumes_Å3": {"Si": 4.4, "C": 16.6, "H": 7.4}}, "ground_state": {"method": "r²SCAN+rVV10", "program": "our DFT code", "energy_above_hull_meV_per_atom": 142, "magnetic_order": "none"}, "notes_on_the_results": {"notes": ["The basins leave out 2% of the cell, where the density is under 0.001 electrons per bohr³.", "The remaining notes are on the crystal's structure and ground state.", "Its volume ends 8% smaller than in the measured structure from which it began. The calculation leaves out thermal and zero-point expansion."]}, "run_times": {"this_property": ["Our DFT code, r²SCAN+rVV10 single point with Bader charges (78 atoms, 81 k-points): 43 s on 16 vCPUs (AMD EPYC)."]}}